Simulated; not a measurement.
{"formula": "InSn3Te4", "space_group": "P4/mmm", "property": "electric field gradients and quadrupole couplings", "method": {"name": "r²SCAN+rVV10", "program": "dft", "known_error": "In our tests on 74 crystals, 83 quadrupole couplings of various elements lay typically 10% from the measured ones, and within 25% four times in five, though small ones can be far off."}, "notes": ["The gradients are for atoms at rest. Vzz is the tensor's principal value of largest size. A coupling is the size of eQVzz/h, for the isotope's tabulated quadrupole moment Q (Stone, IAEA, INDC(NDS)-0833, 2021). A site's number counts its element's sites in the structure's order.", "Spin–orbit coupling is left out, which can move the gradients at and beside In, Sn and Te. In our tests it moved some heavy elements' by next to nothing, and Bi's in Bi₂Se₃ by over half."], "caution": "Some of these results are doubtful; see the notes after them.", "structure": {"cell": {"a": 4.441, "c": 12.666}, "sites": [["In", "1a", 0, 0, 0], ["Sn", "1b", 0, 0, 0.5], ["Sn", "2h", 0.5, 0.5, 0.2505], ["Te", "1c", 0.5, 0.5, 0], ["Te", "1d", 0.5, 0.5, 0.5], ["Te", "2g", 0, 0, 0.2495]], "relaxed_in": "r²SCAN+rVV10", "starting_structure": "a calculated one from the Alexandria database"}, "values": {"sites": {"In": {"Vzz_1e21_V_per_m2": 1.49, "asymmetry": 0.0, "Vzz_axis": "along c (towards a neighbouring Te)", "isotope": "115In", "quadrupole_coupling_size_MHz": 27.8, "highest_NQR_line_MHz": 4.64}, "Sn1": {"Vzz_1e21_V_per_m2": null}, "Sn2": {"Vzz_1e21_V_per_m2": 0.95, "asymmetry": 0.0}, "Te1": {"Vzz_1e21_V_per_m2": -2.34, "asymmetry": 0.0}, "Te2": {"Vzz_1e21_V_per_m2": null}, "Te3": {"Vzz_1e21_V_per_m2": -3.89, "asymmetry": 0.0}}}, "ground_state": {"method": "r²SCAN+rVV10", "program": "dft", "energy_above_hull_meV_per_atom": 20, "magnetic_order": "none"}, "notes_on_the_results": {"notes": ["In 10²¹ V/m², Vzz comes out as −0.01 (asymmetry 0.00) at Sn1 and +0.76 (asymmetry 0.00) at Te2. That isn't given as a value, since it changes much with the k-points.", "At In, a coarser mesh of k-points changes the gradient by 7%.", "By Löwdin's projections, In's p orbital along the axis of Vzz holds 0.51 electrons, and the two across it 0.52 each on average. These counts move charge from anions to cations, so they compare only between sites with like neighbours, and to about 0.03 electron. In our tests an imbalance of under 0.2 electron followed the gradient poorly.", "At Sn2, Te1 and Te3, a coarser mesh of k-points may change the gradient by up to a quarter, or by 0.04 × 10²¹ V/m² where it is small."]}, "run_times": {"this_property": ["r²SCAN+rVV10 single point with electric field gradients, 2 runs (8 atoms): 11 s (768 k-points) and 14 s (1,568 k-points) on 16 vCPUs (AMD EPYC).", "r²SCAN+rVV10 single point (8 atoms, 384 k-points): 30 s on 4 vCPUs (AMD EPYC).", "Together these used 8.7 vCPU-minutes."]}}